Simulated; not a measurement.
{"formula": "Sr2ZnIn3", "space_group": "Pmm2", "property": "optical response and colour of a metal", "method": {"name": "r²SCAN", "program": "dft", "known_error": "In our tests on 21 metals, its reflectance near 633 nm missed the measured one by 4 percentage points in the median, but by 19 to 28 in copper, TiN and AuAl₂, and in an earlier test by 38 in VN."}, "notes": ["The spectrum is that of independent particles, without local fields or spin–orbit coupling. The free electrons' damping isn't calculated, but taken as 0.1 eV. The transitions between bands are smeared by 0.1 eV, and their lifetimes, which would smooth peaks and dips, are left out.", "A reflectance is a flat surface's at normal incidence, and the colour is that of its mirror reflection in daylight. They and ε are means over polarisations. The film is free-standing and has that mean ε, and the sunlight is AM1.5G. The sphere is far smaller than the wavelength, and a value for a range is a mean over photon energy. The dip is the lowest clear local minimum from 390 to 750 nm, and its place is only rough.", "The lowest plasmon is taken as the first energy at which ε₁ rises through zero with an ε₂ under 2, or under 5 if that zero is sharp. The strongest peak of energy loss can lie far higher. Over 8 eV ε₁ often grazes zero, so the plasmon can be many eV wide, and another zero could have counted. Its energy hasn't been tested against measurement."], "caution": "The crystal's structure or ground state is in some doubt; see the notes after the results.", "structure": {"cell": {"a": 4.211, "b": 4.888, "c": 8.471}, "sites": [["Sr", "1a", 0, 0, 0], ["Sr", "1b", 0, 0.5, 0.4886], ["Zn", "1c", 0.5, 0, 0.3238], ["In", "1c", 0.5, 0, 0.6462], ["In", "1d", 0.5, 0.5, 0.1716], ["In", "1d", 0.5, 0.5, 0.8287]], "relaxed_in": "r²SCAN", "starting_structure": "a calculated one from the Alexandria database"}, "values": {"unscreened_plasma_energy_of_free_electrons_eV": 4.6, "least_unscreened_plasma_energy_over_polarisations_eV": 3.04, "polarisation_of_plasmon_and_onset": "along a", "lowest_plasmon_eV": 10.79, "interband_onset_eV": null, "reflectance_percent": {"450 nm": 40, "550 nm": 56, "633 nm": 70, "650 nm": 71}, "permittivity_at_633_nm": {"ε1": -13, "ε2": 18}, "dip_in_reflectance": {"wavelength_nm": 440, "reflectance_percent": 40}, "interband_ε2": {"0.5 eV": 25, "0.75 eV": 16, "1 eV": 10, "1.25 eV": 18, "1.5 eV": 23, "2 eV": 16, "3 eV": 11, "5 eV": 4.1}, "plasmonic_quality_−ε1/ε2_at_633_nm": 0.72, "colour_CIELAB": {"L*": 81, "a*": 6, "b*": 16, "C*": 17}, "sunlight_absorbed_by_an_opaque_piece_percent": 37, "daylight_through_a_10_nm_film_percent": 35, "width_of_hyperbolic_range_eV": 0.08, "absorption_of_a_small_sphere_in_water_um2_per_um3": {"400 to 700 nm": 27, "700 to 1350 nm": 3.6}, "mean_interband_ε2_from_800_to_2500_nm": 17}, "ground_state": {"method": "r²SCAN", "program": "dft", "energy_above_hull_meV_per_atom": 36, "magnetic_order": "none"}, "notes_on_the_results": {"notes": ["The free electrons' plasma energy is 4.60 eV (6.7 along a, 3.0 along b and 3.1 along c). The plasmon is given for light polarised along a, where the crystal conducts best. That polarisation's ε₁ first rises through zero at 2.82 eV, but with an ε₂ of 4.9 that is too damped to count as a plasmon. With such a loss a zero counts only if its width is under a fifth of its energy, and this one's width is 2.66 eV. The lowest zero that is sharp, or has little loss, is the plasmon at 10.79 eV.", "Up to 8 eV, the mean ε₂ of the transitions between bands has local peaks of 33 at 1.7 eV and 11 at 3.0 eV. For light polarised along a, the ε₂ of the transitions between bands is already over 1 at 0.3 eV, the lowest energy that is looked at, so no onset is given. But it falls under 1 higher up. Counting only energies below 5 eV, it stays there longest from 0.90 eV, and that stretch ends at 1.28 eV. A clear window, in which it stays under 1 just above the plasmon, is looked for only where the plasmon lies under 5 eV.", "At 633 nm, depending on the polarisation, it reflects 67% along a, 71% along b and 72% along c, a contrast of 5 points.", "The absorption of a small sphere of it in water has no strong, clear peak between 0.5 and 5 eV, but rises to 113 μm² per μm³ by 5 eV. The sphere's plasmon needs ε₁ near −3.5 and a small ε₂.", "From 1.05 eV to 1.13 eV the crystal is hyperbolic: ε₁ is negative for one polarisation and positive for another, and in both larger in size than ε₂. The loss matters least at 1.12 eV, where ε is −30 + 4.0i along a, 19 + 19i along b and 20 + 21i along c. Its lower end is set by the positive ε₁, and just beyond it ε is 17 + 17i along c. Its upper end is set by the positive ε₁, and just beyond it ε is 20 + 20i along b.", "The remaining notes are on the crystal's structure and ground state.", "Another structure of this formula, one from Alexandria in space group Cm, lies 32 meV per atom below the crystal."]}, "run_times": {"this_property": ["r²SCAN single point with independent-particle optics (6 atoms, 336 k-points, 168-point k-mesh for the optics, 96 bands, k·p interpolation between the k-points): 71 s on 4 vCPUs (AMD EPYC)."]}}